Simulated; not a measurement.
{"formula": "LaMgCuIn", "space_group": "F-43m", "property": "plasma frequency and Fermi velocity", "method": {"name": "r²SCAN", "program": "The DFT code and BoltzTraP2 26.3.1", "known_error": "In our tests on 28 metals, its plasma frequencies missed the measured ones by 13% in the median and were mostly too high, most of all in the magnets Fe and FeSn, at 1.7 and 2.6 times the measured."}, "notes": ["BoltzTraP2 interpolated the bands from 511 irreducible k-points. The sums over the Fermi surface are at 300 K, without spin–orbit coupling. The plasma frequency is Drude's, unscreened. All electrons are taken to have one mean free path λ, which isn't calculated. Correlations that make electrons heavier are left out."], "values": {"plasma_frequency_eV": 4.76, "rms_fermi_velocity_1e5_m_per_s": 7.12, "resistivity_times_mean_free_path_1e-16_ohm_m2": 15.6}, "structure": {"cell": {"a": 7.219}, "sites": [["La", "4a", 0, 0, 0], ["Mg", "4b", 0.5, 0.5, 0.5], ["Cu", "4c", 0.25, 0.25, 0.25], ["In", "4d", 0.75, 0.75, 0.75]], "relaxed_in": "r²SCAN", "starting_structure": "a calculated one from the Alexandria database"}, "ground_state": {"method": "r²SCAN", "program": "dft", "energy_above_hull_meV_per_atom": 138, "magnetic_order": "none"}, "notes_on_the_results": {"notes": ["On their own k-mesh, these sums have 0.40 states per eV and atom at the Fermi level."]}, "run_times": {"this_property": ["r²SCAN single point with band energies, 7 runs (4 atoms, 8×8×8 k-mesh): from 12 s (bands at 35 k-points) to 34 s (bands at 320 k-points) on 4 vCPUs (Intel Xeon), summing to 3.0 min.", "BoltzTraP2, band interpolation and Boltzmann transport, 4 runs (4 atoms): from 6 s (2 bands, 35 irreducible k-points) to 9 s (3 bands, 511 irreducible k-points) on 4 vCPUs (Intel Xeon), summing to 30 s.", "Together these used 14 vCPU-minutes."]}}